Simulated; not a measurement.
{"formula": "GaAs", "space_group": "F-43m", "property": "point defect", "of": {"defect": "Hf on Ga's site"}, "method": {"name": "HSE06 supercell at one k-point, with the atoms relaxed from where r²SCAN left them after a search in PBEsol, and corrected for its size, with r²SCAN's changes of energy in a larger supercell of 128 atoms", "program": "VASP 6.6.1, with our DFT code for the band gap and the permittivities, and pydefect 0.10.1 for the correction", "known_error": "Twenty donors' levels were 0.13 eV from measured ones on average, but the eight deeper than 0.1 eV were 0.3 off and the worst 1.2; those tests had no larger supercell and no relaxation in the hybrid. This method failed a later check on impurities of many sorts, though it would have passed without the cases in Ge. It missed 11 of 52 measured levels, and we allowed at most a fifth. With each missed one put at a band edge, it was off by 17% of the gap on average, and a guess of mid-gap by 24%. That leaves out 54 more, which it hadn't settled or hadn't been run for. Of the 33 in hosts other than Ge it missed 2, and was off by 9%, against that guess's 24%."}, "notes": ["Where Hf has a partly filled d or f shell, its levels are less sure, since its starting structures and spins come from semilocal functionals, and a hybrid too can misplace such a shell.", "Only the nearest neighbours are listed, so longer bonds may be left out.", "A shallow level's depth isn't the hybrid's own, since the model takes its mass and permittivity from the study in r²SCAN.", "Spin–orbit coupling is left out, though it is strong in the 5d shell of Hf, so any level or spin that involves that shell is less sure."], "structure": {"cell": {"a": 5.666}, "sites": [["Ga", "4a", 0, 0, 0], ["As", "4c", 0.25, 0.25, 0.25]], "relaxed_in": "r²SCAN", "starting_structure": "a measured one from the Crystallography Open Database"}, "values": {"host_band_gap_eV": 1.35, "stable_charges": [1, 0], "transition_levels": [{"charges": "+1/0", "above_valence_band_eV": 1.35, "below_conduction_band_eV": 0.0, "kind": "shallow donor"}]}, "ground_state": {"method": "r²SCAN", "program": "our DFT code", "energy_above_hull_meV_per_atom": 0, "magnetic_order": "none"}, "notes_on_the_results": {"notes": ["Charges from +1 to −3 were calculated, in a supercell of 54 atoms whose images lie 12.0 Å apart. There, at one mean-value k-point, away from Γ, VASP relaxed 21 defect structures with PBEsol, and then, with r²SCAN, the best at each charge that the defect held. A relaxation stops, often at its first step in the second functional, once it is predicted to gain under 4 meV more in the first or 8 meV in the second, and that gain is counted. One that runs out of steps may have up to 50 meV left. The size correction (after Kumagai and Oba) uses a static permittivity of 13.6.", "VASP then relaxed the perfect cell and five of the defect's structures in HSE06, on the same lattice. The perfect cell's atoms hardly moved. The valence-band top is the perfect cell's highest level, moved by r²SCAN's step from its k-point to the true top, and the gap of 1.4 eV is HSE06's by our DFT code.", "With r²SCAN, VASP also relaxed the states that are stable or nearly so in a larger supercell, of 128 atoms whose images lie 16.0 Å apart, and corrected them likewise. That changed their energies by −0.05 eV at +1 and −0.07 eV at 0. HSE06 wasn't run in that cell, and its energies at those charges are given the same changes.", "As the Fermi level rises through the gap, the defect's charge goes from +1 to 0. (+1/0) is shallow: no deeper state of its electron was found, and a hydrogen-like model with a calculated band mass of 0.072 free-electron masses binds it by under 0.01 eV. No negative state was found to be stable in the gap (though the crossing (+1/−1) lies only 0.33 eV inside the conduction band).", "Counting from the valence-band top, the study from r²SCAN's energies, in the same gap, has (+1/0) at 1.25 eV.", "At a charge of +1, it has 4 As at 2.56 Å, where Ga had 4 As at 2.45 Å.", "The defect's own relaxation in HSE06 gained 0.00 eV at +1, 0.00 eV at 0, 0.00 eV at −1, 0.01 eV at −2 and 0.01 eV at −3.", "The functionals r²SCAN, HSE06 and DD-RSH-CAM agree that this defect can turn positive (a donor level), and that it is stable at a charge of +1 and 0. A level counts here however deep it is, and needn't dope the crystal. The one level that can be compared is (+1/0): r²SCAN, HSE06 and DD-RSH-CAM put it 93%, 100% and 90% of the way up their gaps, and differ by 10% of the gap. In HSE06 it is taken as shallow, with a hydrogen-like model's depth. These results aren't independent: each hybrid starts from r²SCAN's structures and spins and tries no other charge, and r²SCAN takes HSE06's band edges.", "Across a series of dopants on Ga's site in this crystal, r²SCAN, HSE06 and DD-RSH-CAM mostly agree on the trend of the levels that all three give as values. Among 19 dopants, 142 pairs of those levels have the same charges and lie at least 5% of the gap apart in some functional, and all three put 128 of these pairs in the same order. That leaves out any level that one of them doesn't settle, on which they may agree less. On whether a dopant can turn positive, negative, both or neither anywhere in the gap, they agree for 26 of the 29 whose stable charges all three give.", "The remaining notes are on the crystal's structure and ground state.", "At its size, the gap in r²SCAN is typically 20 to 40% too narrow, by our tests, and can be under half the real one."]}, "run_times": {"this_property": ["Our DFT code, r²SCAN single point (2 atoms, 6×6×6 k-mesh): 3 s on 4 vCPUs (AMD EPYC).", "Our DFT code, HSE06 single point with band energies (2 atoms, 7×7×7 k-mesh, bands at 1 k-point): 8 s on 16 vCPUs (AMD EPYC).", "Our DFT code, r²SCAN single point with band energies (2 atoms, 7×7×7 k-mesh, bands at 4 k-points): 4 s on 4 vCPUs (AMD EPYC).", "Our DFT code, r²SCAN DFPT Γ-point phonons, permittivity and Born charges with their ground state (2 atoms, 8×8×8 k-mesh, further k-points of its own for the field's response): 16 s on 4 vCPUs (Intel Xeon).", "pydefect, finite-size charge corrections, 34 runs: 1 to 3 s each on 4 vCPUs (AMD EPYC), summing to 89 s.", "Its runs, timed or not, include those on the perfect crystal, and the semilocal search for the defect's structures."]}}